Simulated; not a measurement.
{"material": "amorphous Sr₀.₇La₀.₃O₀.₇N₀.₃ on monolayer WS₂", "family": "amorphous insulators on monolayer channels", "design": {"channel": "WS2", "host": "Sr", "guest": "La", "share": 0.3, "nitrogen": 0.3}, "what": "one cell of amorphous Sr₀.₇La₀.₃O₀.₇N₀.₃", "formula": "La15Sr35N15O35", "method": "Quenched from the melt with the learned potential PET-MAD, which also gave the vibrations, and relaxed with its cell in r²SCAN (our DFT code). The gap with vibrations is from one snapshot, so its difference from the gap at rest is noisy. A gap is at Γ. It passes over one filled level for every 20 anions, and up to as many empty ones that are spread over fewer than ten atoms. The optical permittivity is from r²SCAN in VASP.", "check_against_measurements": {"summary": "This method failed its check, against 20 barriers for holes by photoemission on MoS₂ and WS₂ of one or more layers. A change of insulator was 1.31 eV off (root mean square), where 0.5 was allowed and predicting no change gives 1.28. The values were 1.0 eV off, and the worst, one each of TiO₂ and ZnO, 2.5 eV. Three changes of channel on silica were 0.95 eV off, against 0.57. Six conduction edges by internal photoemission were from 0.4 eV too low to 1.4 eV too high. These figures are from before hydrogen was tethered to the anions in the melt. The channel's gap, which the barrier for electrons subtracts, is unchecked, as are the density, the permittivity and the bonds.", "properties": {}}, "caveats": ["By our own rule, a cell is partly crystallised if its cations' strongest Bragg peak is over half a perfect crystal's. Glassy ones have 0.15 to 0.4 of it, and some lie between.", "The hybrid's gaps of these glasses can miss those of real films by about 2 eV either way. Silica's is 9.9 eV against a measured 8.9 (Afanas'ev and Stesmans, 2000)."], "quench_ps": 13.8, "partly_crystallised": false, "density_g_cm3": 4.633, "optical_permittivity_zz": 4.419, "gap_ev": {"r2scan": 0.556, "hse06": 1.145, "dielectric_dependent_pbe0": 1.696, "dielectric_dependent_pbe0_with_vibrations": 1.786}, "cations": {"La": {"anions_around": 4.867, "median_bond_angstrom": 2.442}, "Sr": {"anions_around": 4.886, "median_bond_angstrom": 2.546}}, "largest_force_left_ev_angstrom": 0.034, "structure_from_learned_potential": {"lattice_angstrom": [[12.864, 0.0, 0.0], [0.0, 12.864, 0.0], [0.0, 0.0, 12.864]], "sites_fractional": [["Sr", 0.5177, 0.2764, 0.6489], ["Sr", 0.4759, 0.092, 0.9307], ["O", 0.2774, 0.0731, 0.4586], ["La", 0.4235, 0.0426, 0.5729], ["La", 0.7171, 0.6897, 0.9099], ["O", 0.4798, 0.4427, 0.0802], ["Sr", 0.1494, 0.0894, 0.3078], ["La", 0.2515, 0.4589, 0.7094], ["O", 0.3146, 0.6038, 0.6203], ["O", 0.7909, 0.2345, 0.4284], ["Sr", 0.412, 0.087, 0.2999], ["N", 0.9167, 0.4773, 0.313], ["Sr", 0.1501, 0.3494, 0.2466], ["La", 0.6311, 0.8306, 0.4259], ["O", 0.5992, 0.2673, 0.26], ["Sr", 0.8242, 0.927, 0.2543], ["N", 0.9371, 0.7509, 0.2947], ["Sr", 0.1152, 0.3425, 0.9642], ["Sr", 0.0039, 0.3973, 0.4818], ["O", 0.3542, 0.9588, 0.9813], ["La", 0.254, 0.8443, 0.0775], ["Sr", 0.5326, 0.3898, 0.3909], ["Sr", 0.294, 0.9252, 0.7994], ["N", 0.894, 0.1291, 0.6306], ["O", 0.3594, 0.2361, 0.9525], ["O", 0.2028, 0.7332, 0.382], ["N", 0.3418, 0.41, 0.3328], ["O", 0.1003, 0.1624, 0.9405], ["Sr", 0.4445, 0.3962, 0.9081], ["O", 0.6215, 0.4139, 0.555], ["Sr", 0.7613, 0.4061, 0.9183], ["N", 0.5128, 0.971, 0.4284], ["La", 0.9806, 0.1071, 0.0699], ["O", 0.2727, 0.1978, 0.2193], ["La", 0.6474, 0.4479, 0.1482], ["Sr", 0.9309, 0.465, 0.1025], ["Sr", 0.3027, 0.5691, 0.4335], ["Sr", 0.4001, 0.6745, 0.911], ["Sr", 0.8661, 0.6857, 0.6784], ["La", 0.0507, 0.6029, 0.3037], ["O", 0.6028, 0.3765, 0.7988], ["O", 0.8657, 0.4515, 0.6006], ["Sr", 0.2464, 0.1073, 0.0549], ["Sr", 0.0901, 0.8566, 0.2773], ["La", 0.9695, 0.4666, 0.7536], ["Sr", 0.7676, 0.5285, 0.4496], ["O", 0.1201, 0.5351, 0.478], ["O", 0.9492, 0.4216, 0.923], ["O", 0.4134, 0.0758, 0.7557], ["N", 0.1218, 0.528, 0.1275], ["N", 0.7446, 0.5702, 0.0499], ["O", 0.4636, 0.7178, 0.4282], ["O", 0.0517, 0.6278, 0.7585], ["N", 0.0964, 0.9931, 0.1325], ["N", 0.3852, 0.7206, 0.1023], ["O", 0.3241, 0.931, 0.2383], ["O", 0.0193, 0.27, 0.1378], ["Sr", 0.7689, 0.2868, 0.6054], ["La", 0.9309, 0.1167, 0.4596], ["Sr", 0.2653, 0.1951, 0.7804], ["N", 0.6502, 0.8134, 0.249], ["Sr", 0.4455, 0.7262, 0.6267], ["O", 0.6352, 0.1339, 0.5961], ["N", 0.3156, 0.8782, 0.5966], ["N", 0.0366, 0.9721, 0.4209], ["Sr", 0.6777, 0.1641, 0.1257], ["Sr", 0.4986, 0.9023, 0.1416], ["Sr", 0.8614, 0.2864, 0.2598], ["O", 0.2033, 0.7819, 0.9072], ["Sr", 0.7577, 0.0063, 0.6468], ["Sr", 0.4264, 0.2841, 0.164], ["O", 0.8338, 0.0997, 0.1976], ["O", 0.0212, 0.8237, 0.6264], ["O", 0.7561, 0.7097, 0.5273], ["O", 0.1558, 0.0366, 0.7348], ["O", 0.7782, 0.5598, 0.7964], ["O", 0.7663, 0.3263, 0.0907], ["O", 0.7716, 0.9736, 0.448], ["La", 0.2909, 0.2728, 0.4619], ["Sr", 0.7836, 0.6644, 0.222], ["O", 0.2953, 0.5138, 0.8925], ["N", 0.5579, 0.6616, 0.7987], ["Sr", 0.5145, 0.6664, 0.2494], ["N", 0.1088, 0.3518, 0.7593], ["La", 0.1444, 0.9661, 0.5703], ["O", 0.0884, 0.2463, 0.4043], ["Sr", 0.9098, 0.8279, 0.4716], ["La", 0.6391, 0.1292, 0.4173], ["Sr", 0.0222, 0.1679, 0.7656], ["La", 0.34, 0.8493, 0.4034], ["N", 0.3319, 0.3159, 0.6367], ["O", 0.4683, 0.209, 0.4575], ["O", 0.6403, 0.5371, 0.3036], ["O", 0.8433, 0.7914, 0.8269], ["La", 0.6311, 0.5256, 0.7027], ["Sr", 0.1476, 0.6878, 0.5884], ["O", 0.5054, 0.091, 0.123], ["Sr", 0.3167, 0.5378, 0.1364], ["Sr", 0.0273, 0.8274, 0.8134], ["Sr", 0.1351, 0.6074, 0.9368]]}, "structure_after_r2scan": {"lattice_angstrom": [[12.727, -0.143, -0.279], [-0.143, 12.98, 0.489], [-0.279, 0.489, 12.87]], "sites_fractional": [["Sr", 0.5199, 0.2705, 0.6477], ["Sr", 0.4692, 0.0817, 0.9268], ["O", 0.2721, 0.0836, 0.4551], ["La", 0.4285, 0.04, 0.5761], ["La", 0.7204, 0.697, 0.8858], ["O", 0.4734, 0.4468, 0.0442], ["Sr", 0.1269, 0.1147, 0.3047], ["La", 0.2348, 0.458, 0.6937], ["O", 0.329, 0.6084, 0.6313], ["O", 0.7895, 0.2344, 0.4361], ["Sr", 0.4006, 0.1076, 0.3067], ["N", 0.9299, 0.4825, 0.3218], ["Sr", 0.1502, 0.3611, 0.2499], ["La", 0.642, 0.8337, 0.4271], ["O", 0.5666, 0.2402, 0.2693], ["Sr", 0.8613, 0.9476, 0.2525], ["N", 0.9497, 0.7561, 0.2881], ["Sr", 0.132, 0.3406, 0.9556], ["Sr", 0.0073, 0.3927, 0.4943], ["O", 0.3516, 0.9449, 0.9844], ["La", 0.2624, 0.8083, 0.0731], ["Sr", 0.5306, 0.3798, 0.38], ["Sr", 0.2946, 0.9093, 0.8017], ["N", 0.887, 0.1151, 0.6425], ["O", 0.3627, 0.2289, 0.9373], ["O", 0.2048, 0.7279, 0.3958], ["N", 0.3374, 0.4195, 0.3387], ["O", 0.093, 0.162, 0.9486], ["Sr", 0.4399, 0.3879, 0.8716], ["O", 0.619, 0.4094, 0.5493], ["Sr", 0.7694, 0.4211, 0.923], ["N", 0.5101, 0.9709, 0.4235], ["La", 0.9564, 0.1434, 0.069], ["O", 0.263, 0.2046, 0.1942], ["La", 0.6405, 0.4682, 0.132], ["Sr", 0.942, 0.4769, 0.105], ["Sr", 0.3148, 0.5709, 0.4482], ["Sr", 0.4316, 0.6191, 0.9346], ["Sr", 0.8849, 0.6939, 0.6769], ["La", 0.0599, 0.6124, 0.3034], ["O", 0.6194, 0.3718, 0.7926], ["O", 0.8559, 0.4388, 0.6003], ["Sr", 0.2248, 0.0753, 0.0638], ["Sr", 0.1059, 0.8709, 0.2746], ["La", 0.9647, 0.4564, 0.7501], ["Sr", 0.7733, 0.5265, 0.4426], ["O", 0.1494, 0.5077, 0.5221], ["O", 0.9656, 0.4361, 0.9297], ["O", 0.4041, 0.0671, 0.7519], ["N", 0.1284, 0.546, 0.1371], ["N", 0.7463, 0.5831, 0.0399], ["O", 0.4693, 0.7218, 0.4347], ["O", 0.0603, 0.6056, 0.7397], ["N", 0.0473, 0.0199, 0.1507], ["N", 0.3959, 0.7026, 0.1036], ["O", 0.3075, 0.9268, 0.2298], ["O", 0.0126, 0.289, 0.1442], ["Sr", 0.7659, 0.2725, 0.6125], ["La", 0.9229, 0.1089, 0.4733], ["Sr", 0.2619, 0.1868, 0.7764], ["N", 0.655, 0.8191, 0.2542], ["Sr", 0.4568, 0.7292, 0.6367], ["O", 0.6261, 0.1151, 0.6057], ["N", 0.3145, 0.8772, 0.5972], ["N", 0.0323, 0.9743, 0.4141], ["Sr", 0.6685, 0.1776, 0.1419], ["Sr", 0.4906, 0.9144, 0.1576], ["Sr", 0.8681, 0.2993, 0.2733], ["O", 0.1787, 0.786, 0.9074], ["Sr", 0.7588, 0.9793, 0.6612], ["Sr", 0.4197, 0.2692, 0.1188], ["O", 0.8283, 0.1212, 0.2132], ["O", 0.031, 0.8249, 0.6251], ["O", 0.7641, 0.6984, 0.5238], ["O", 0.1453, 0.0196, 0.743], ["O", 0.7894, 0.5688, 0.7904], ["O", 0.7552, 0.3414, 0.1003], ["O", 0.7772, 0.9703, 0.4613], ["La", 0.2875, 0.2818, 0.4743], ["Sr", 0.7877, 0.6839, 0.2097], ["O", 0.281, 0.497, 0.8865], ["N", 0.5666, 0.6467, 0.7935], ["Sr", 0.52, 0.6714, 0.2643], ["N", 0.0976, 0.3362, 0.754], ["La", 0.149, 0.9719, 0.5648], ["O", 0.0719, 0.2508, 0.4063], ["Sr", 0.9187, 0.8223, 0.4644], ["La", 0.6373, 0.124, 0.4252], ["Sr", 0.0211, 0.1577, 0.7724], ["La", 0.3453, 0.8517, 0.4082], ["N", 0.3356, 0.3188, 0.6442], ["O", 0.4611, 0.2111, 0.4701], ["O", 0.642, 0.5353, 0.2923], ["O", 0.8333, 0.8236, 0.7886], ["La", 0.6454, 0.5209, 0.6854], ["Sr", 0.162, 0.6944, 0.594], ["O", 0.5023, 0.0936, 0.1093], ["Sr", 0.3213, 0.5233, 0.1511], ["Sr", 0.0255, 0.8707, 0.804], ["Sr", 0.1303, 0.6034, 0.9234]]}, "run_times": ["r²SCAN and HSE06 on the channel in our DFT code, 2 runs (3 to 12 atoms): 22 to 28 s each on 16 vCPUs (AMD EPYC, Intel Xeon).", "melt, quench and vibrations of the glass with PET-MAD, 6 runs (100 atoms): 1,282 to 2,159 s each on 4 vCPUs (AMD EPYC).", "r²SCAN relaxation of the glass in our DFT code, 6 runs (100 atoms): 199 to 1,052 s each on 16 vCPUs (AMD EPYC, Intel Xeon).", "levels of the glass in our DFT code, once with HSE06 and twice with dielectric-dependent PBE0, 6 runs (100 atoms): 358 to 987 s each on 16 vCPUs (AMD EPYC, Intel Xeon).", "melt and quench of the film with PET-MAD, 16 runs (119 atoms): 1,651 to 2,405 s each on 4 vCPUs (AMD EPYC).", "relaxation of the sheet on the film with PET-MAD and D3, 16 runs (155 atoms): 292 to 1,172 s each on 4 vCPUs (AMD EPYC).", "r²SCAN+rVV10 relaxation of the stack in our DFT code, 16 runs (155 atoms): 101 to 219 s each on 16 vCPUs (AMD EPYC, Intel Xeon)."]}